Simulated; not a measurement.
{"formula": "YSc2Mg9", "space_group": "R-3m", "property": "magnetic ground state among collinear orders", "method": {"name": "r²SCAN", "program": "dft", "known_error": "On metals with no moment on V to Ni or in an f shell in our tests, it told rightly whether a magnet has a net moment or is an antiferromagnet in 4 of 7, gave moments to 7 of 18 that have no magnetic order, and made weak magnets' moments several times too large. Its competing phases and elements may have used any of our builds. Put on one zero, their energies agreed within 0.13 meV per atom in nine of ten, but about one magnetic run in fifty ended in another state."}, "notes": ["The moments are spins alone, and a site's is that within a sphere whose radius is about 0.4 of its atom's shortest bond.", "The polarisation is averaged over about 0.1 eV."], "caution": "Some of these results are doubtful; see the notes after them.", "structure": {"cell": {"a": 5.908, "c": 28.684}, "sites": [["Y", "3a", 0, 0, 0], ["Sc", "6c", 0, 0, 0.1453], ["Mg", "3b", 0, 0, 0.5], ["Mg", "6c", 0, 0, 0.3342], ["Mg", "18h", 0.1636, 0.8364, 0.2472]], "relaxed_in": "r²SCAN", "starting_structure": "a calculated one from the Alexandria database"}, "values": {"magnetic_order": "ferromagnetic", "kind_of_order_is_decided_in_this_method": false, "net_moment_μB_per_formula_unit": 1.19, "magnetisation_T": 0.048, "site_moments_μB": {"Sc": 0.36}, "spin_polarisation_at_fermi_level_percent": 25, "list_of_orders": [{"order": "parallel spins", "energy_meV_per_magnetic_atom": 0}, {"order": "spins opposed in 1/3 of the Sc–Sc pairs at 3.62 Å and all at 8.34 Å", "energy_meV_per_magnetic_atom": 2.2}, {"order": "spins opposed in none of the Sc–Sc pairs at 3.62 Å and all at 8.34 Å", "energy_meV_per_magnetic_atom": 5.6}, {"order": "spins opposed in 1/3 of the Sc–Sc pairs at 3.62 Å and none at 8.34 Å", "energy_meV_per_magnetic_atom": 8.0}]}, "ground_state": {"method": "r²SCAN", "program": "dft", "energy_above_hull_meV_per_atom": 56}, "notes_on_the_results": {"notes": ["By their coarse meshes of k-points, the list's energies can be several meV off.", "The magnetic order is undecided, since the lowest states are too close to rank with confidence. One of them has opposed spins and no net moment, and the values are for another. DFT often gives a metal weak moments that the real one lacks, so this one's may not be real.", "This is the lowest state found from nine collinear starts. The list's distances and energies, per Sc, are from rougher runs with fewer k-points, on the structure relaxed from parallel spins. With the full k-points, and relaxed only where that promised a gain, the best other state (spins opposed in none of the pairs at 3.62 Å and all at 8.34 Å) lies within 0.1 meV per Sc of it. The list leaves out the state without moments, which lies at +9.1."]}}